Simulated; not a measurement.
{"formula": "MgGeO3", "space_group": "Pbca", "property": "elastic stiffness", "method": {"name": "r²SCAN, from the stresses under strains of about 1% with the atoms relaxed, at 0 K", "program": "dft", "known_error": "In our tests of r²SCAN on semiconductors and insulators without moments, the bulk modulus was typically 6% from the measured one (167 crystals), and the shear modulus 4%, mostly too high (57)."}, "notes": ["The constants are the independent ones, in Voigt's notation, with x along a and y in the plane of a and b.", "The first three moduli are a polycrystal's, as Hill's means of Reuss's and Voigt's bounds, and they give the sound speeds and the Debye temperature. The hydrostatic bulk modulus is a single crystal's, in the limit of zero pressure. The minimum conductivity is Cahill's estimate of what vibrations alone would carry in the same solid fully disordered, at high temperature, and isn't the crystal's.", "An elastically stable crystal can still have unstable vibrations.", "The remaining notes are on the crystal's structure and ground state.", "A real form can lie above another if it is made at high pressure or temperature. DFT can also misrank two forms, as r²SCAN puts rutile above anatase, and hcp Co above bcc.", "The gap in r²SCAN is typically 20 to 30% too narrow, by our tests."], "caution": "The crystal's structure or ground state is in some doubt; see the notes after the results.", "values": {"bulk_modulus_GPa": 118, "shear_modulus_GPa": 65.7, "young_modulus_GPa": 166, "poisson_ratio": 0.27, "elastically_stable": true, "elastic_constants_GPa": {"C11": 214, "C12": 73.9, "C13": 69.9, "C22": 222, "C23": 82.9, "C33": 177, "C44": 70.8, "C55": 70.0, "C66": 60.8}, "density_g_per_cm3": 4.27, "hydrostatic_bulk_modulus_GPa": 117, "bulk_modulus_bounds_GPa": [117, 118], "shear_modulus_bounds_GPa": [65.3, 66.1], "universal_anisotropy_index": 0.07, "bulk_over_shear_modulus": 1.8, "young_moduli_along_x_y_z_GPa": [177, 174, 137], "linear_compressibilities_along_x_y_z_per_TPa": [2.75, 2.29, 3.48], "longitudinal_sound_speed_km_per_s": 6.94, "transverse_sound_speed_km_per_s": 3.92, "mean_sound_speed_km_per_s": 4.36, "debye_temperature_K": 579, "minimum_lattice_thermal_conductivity_W_per_m_K": 1.6}, "measured": ["Measured on MgGeO3 (ilmenite, R-3): bulk modulus 187 GPa (cubic-anvil XRD).", "Measured on MgGeO3 (ilmenite, R-3): bulk modulus 195 GPa (diamond-anvil powder XRD).", "Measured on MgGeO3 (ilmenite, R-3): density 4.97 g/cm³.", "Measured on MgGeO3 (ilmenite structure, R-3): longitudinal speed of sound 7.97 km/s (polycrystal).", "Measured on MgGeO3 (ilmenite structure, R-3): transverse speed of sound 4.21 km/s (polycrystal)."], "structure": {"cell": {"a": 5.344, "b": 18.852, "c": 8.947}, "sites": [["Mg", "8c", 0.1506, 0.1233, 0.1569], ["Mg", "8c", 0.1583, 0.1222, 0.5115], ["Ge", "8c", 0.0406, 0.7293, 0.6547], ["Ge", "8c", 0.1939, 0.0278, 0.8398], ["O", "8c", 0.0195, 0.6791, 0.1596], ["O", "8c", 0.0335, 0.6871, 0.4853], ["O", "8c", 0.1283, 0.5557, 0.678], ["O", "8c", 0.1616, 0.1931, 0.7085], ["O", "8c", 0.1696, 0.5696, 0.988], ["O", "8c", 0.184, 0.5647, 0.3379]], "relaxed_in": "r²SCAN", "starting_structure": "a calculated one from the Materials Project"}, "ground_state": {"method": "r²SCAN", "program": "dft", "energy_above_hull_meV_per_atom": 6, "magnetic_order": "none"}, "notes_on_the_results": {"notes": ["The remaining notes are on the crystal's structure and ground state.", "The crystal lies 6 meV per atom above another structure of this formula, a measured one (COD 9000963) in space group C2/c."]}, "run_times": {"this_property": ["r²SCAN relaxation in a fixed cell for the elastic constants, 4 runs (80 atoms, 24 k-points): from 4 s (2 steps) to 5 s (5 steps) on one H100 GPU, summing to 20 s.", "r²SCAN relaxation in a fixed cell for the elastic constants, 3 runs (80 atoms, 24 k-points): from 39 s (5 steps) to 55 s (6 steps) on 16 vCPUs, summing to 2.4 min.", "Together these used 38 vCPU-minutes and 20 s of an H100."]}}